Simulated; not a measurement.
{"formula": "AgRuO4F", "space_group": "C2/m", "property": "effective masses", "method": {"name": "r²SCAN without spin–orbit coupling or phonons, as the bare bands' conductivity masses, averaged over each edge's carriers at 300 K", "program": "The DFT code and BoltzTraP2 26.3.1"}, "notes": ["A carrier's mass is the harmonic mean over directions.", "The distance to the next band is the least at one k-point, among the states within 0.1 eV of the edge.", "Values are capped at 50 mₑ. A heavier mass is only rough, and the interpolation's noise can make it far too light.", "Coordinates of k are in the reciprocal axes of the conventional cell.", "The remaining notes are on the crystal's structure and ground state.", "r²SCAN puts Cu's and Ag's filled d levels too high, so such a compound's gap is typically 0.8 to 1.5 eV too narrow, and can close."], "caution": "Some of these results are doubtful; see the notes after them.", "structure": {"cell": {"a": 9.02, "b": 7.523, "c": 7.861, "beta": 117.78}, "sites": [["Ag", "4i", 0.2004, 0, 0.1666], ["Ru", "4i", 0.3632, 0, 0.7157], ["O", "4i", 0.3469, 0, 0.4899], ["O", "4i", 0.4252, 0, 0.1251], ["O", "8j", 0.2274, 0.3124, 0.2575], ["F", "4i", 0.0473, 0, 0.8528]], "relaxed_in": "r²SCAN", "starting_structure": "a calculated one from the Alexandria database"}, "values": {"electron_mass_mₑ": 3.5, "electron_masses_by_direction_mₑ": {"along b": 2.2, "at 18° from the normal to the ab plane": 3.4, "at 18° from a": 8.8}, "electron_density_of_states_mass_mₑ": 3.8, "effective_density_of_conduction_states_at_300_K_per_cm3": 1.9e+20, "conduction_bottom_at": "zone-boundary point k = (1, 0, 0)", "distance_to_the_next_conduction_band_eV": 0.01, "hole_mass_mₑ": 1.5, "hole_masses_by_direction_mₑ": {"at 2° from [101]": 0.51, "at 7° from [10−1]": 32, "along b": "over 50"}, "hole_density_of_states_mass_mₑ": 6.9, "effective_density_of_valence_states_at_300_K_per_cm3": 4.6e+20, "valence_top_at": "near k = (0.53, 0, 0.01)", "distance_to_the_next_valence_band_eV": 0.44}, "ground_state": {"method": "r²SCAN", "program": "dft", "energy_above_hull_meV_per_atom": 90, "magnetic_order": "none"}, "notes_on_the_results": {"notes": ["Holes, whose edge lies at a point near k = (0.53, 0, 0.01): 0.51 mₑ at 2° from [101], 32.5 at 7° from [10−1] and 61 along b, with a harmonic mean of 1.48. Their density-of-states mass, with all bands and valleys, is 6.91 mₑ. At the edge's own wavevector, the next band lies 0.58 eV lower. Among the states within 0.1 eV of the edge, that vertical distance falls to about 0.44 eV.", "HSE06 puts the conduction bottom at zone-boundary point k = (1, 0, −0.5), so the electrons' masses may differ from these.", "The gap of these bands, 0.14 eV, is well under HSE06's with spin–orbit coupling, 0.53, so their edges may be other states than the real ones, or have other shapes."], "on_the_method": {"known_error": "We have no test on bands as narrow as its electrons', whose masses depend strongly on the functional, and whose real carriers often hop as small polarons."}}, "run_times": {"this_property": ["r²SCAN single point with band energies, 5 runs (14 atoms, 100 k-points): from 7 s (bands at 72 k-points) to 21 s (bands at 320 k-points) on 16 vCPUs (AMD EPYC), summing to 75 s.", "r²SCAN single point with band energies (14 atoms, 100 k-points, bands at 1 k-point): 12 s on 4 vCPUs (AMD EPYC).", "BoltzTraP2, band interpolation and Boltzmann transport (14 atoms, 6 bands, 577 irreducible k-points): 8 s on 4 vCPUs (Intel Xeon).", "Together these used 21 vCPU-minutes."]}}